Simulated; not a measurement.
{"formula": "K2NiSnO4", "space_group": "C2", "property": "refractive index and optical absorption", "method": {"name": "r²SCAN+U by independent particles, moved to HSE06's gap, without excitons, local fields, phonons or spin–orbit coupling", "program": "dft", "known_error": "We have no test on magnets, and in our tests on 54 other crystals with direct gaps over 1.2 eV, it missed the refractive index measured below the gap by 3% on average."}, "notes": ["In a magnet one shift for all transitions is crude, and those within an ion's own shell, which colour many such crystals, are missing.", "The onsets share the error of HSE06's gap. In our tests on 44 magnetic insulators of 3d metals, HSE06 missed the measured gap, mostly an edge of absorption, by 0.7 eV on average, and was usually too wide.", "The remaining notes are on the crystal's structure and ground state.", "In our tests on oxides of divalent Mn or Ni, the gap in r²SCAN with a U was mostly too narrow, by up to 1.8 eV.", "r²SCAN+U can choose the wrong magnetic order, or give one to a crystal that really has none."], "values": {"refractive_index_at_long_wavelengths": 1.81, "electronic_permittivity": 3.27, "refractive_index_at_589_nm": 1.86, "refractive_index_at_589_nm_by_polarisation": {"along b": 1.83, "at 7° from a": 1.84, "nearly perpendicular to the ab plane": 1.91}, "birefringence_at_long_wavelengths": 0.076, "birefringence_at_589_nm": 0.084, "abbe_number": 18, "onset_of_direct_absorption_at_1_per_μm_eV": 3.09, "onset_above_band_gap_eV": 0.12, "onset_of_direct_absorption_at_10_per_μm_eV": 4.32, "direct_absorption_at_589_nm_per_μm": 0, "efficiency_of_an_ideal_solar_cell_0.5_μm_thick_by_direct_absorption_percent": 3.4}, "structure": {"cell": {"a": 7.994, "b": 7.349, "c": 5.916, "beta": 132.32}, "sites": [["K", "2a", 0, 0, 0], ["K", "2b", 0, 0.7385, 0.5], ["Ni", "2a", 0, 0.4829, 0], ["Sn", "2b", 0, 0.2228, 0.5], ["O", "4c", 0.1479, 0.3458, 0.8899], ["O", "4c", 0.2385, 0.0677, 0.5853]], "relaxed_in": "r²SCAN+U (U = 2.4 eV on Ni)", "starting_structure": "a calculated one from the Alexandria database"}, "ground_state": {"method": "r²SCAN+U", "program": "dft", "energy_above_hull_meV_per_atom": 95, "magnetic_order": "ferromagnetic"}, "notes_on_the_results": {"notes": ["Every transition is moved up by 0.84 eV, which makes the least direct gap 3.03 eV, as in HSE06. The band gap in HSE06 is 2.97 eV, and without a phonon or the flip of a spin nothing is absorbed between the two.", "The transition across r²SCAN+U's least direct gap, at Γ, is allowed: its Kane energy 2|p|²/m is 1.85 eV, as a mean over polarisations. That is summed over the 2 transitions within about 0.03 eV of the lowest.", "Some polarisation reaches 1 per μm at 3.05 eV, and at 3.66 eV all of them do, a spread of 0.61 eV. The first polarisation lies along b and the last at 6° from a, 90° apart.", "Up to 10 eV, the mean ε₂, smoothed by 0.1 eV, has peaks of 2.6 at 6.1 eV and 2.5 at 9.0 eV.", "Sunlight (AM1.5G) offers 2.1 mA/cm² above the band gap of 2.97 eV, of which a film 500 nm thick on a mirror, with no reflection at its front, absorbs 1.4 by direct transitions. With only the radiative loss of a perfect absorber with that gap, a film's efficiency would be 3.4%."]}, "run_times": {"this_property": ["HSE06 single point with band energies (8 atoms, 60 k-points, bands at 5 k-points, spin-polarised): 40 s on 16 vCPUs (Intel Xeon).", "r²SCAN+U single point with independent-particle optics (8 atoms, 384 k-points, 70 bands, k·p interpolation between the k-points, spin-polarised): 60 s on 16 vCPUs (Intel Xeon).", "r²SCAN+U single point with independent-particle optics (8 atoms, 384 k-points, 1 k-point for the optics, 18 empty bands, spin-polarised): 44 s on 16 vCPUs (Intel Xeon).", "Together these used 38 vCPU-minutes."]}}